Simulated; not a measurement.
{"formula": "LiTa3O8", "space_group": "C2/c", "property": "Seebeck coefficient against doping and temperature", "of": {"carriers": "electrons"}, "method": {"name": "Boltzmann equation at a constant relaxation time, on HSE06's bands with spin–orbit coupling, as our own script fitted them to its levels and r²SCAN's", "program": "The DFT code and BoltzTraP2 26.3.1", "known_error": "In our only tests with gaps over 1 eV in r²SCAN, on three oxides and TiCoSb, whose gaps reach 2.2 eV, it fell short of all 14 measured coefficients, typically by a third."}, "notes": ["BoltzTraP2 interpolated the bands from 161 k-points that symmetry leaves distinct, and misses further points near the edges by about 2 meV.", "Each mass is that of one parabolic band with as many electrons and the same conductivity or Seebeck coefficient.", "The values without an axis are for grains of all orientations side by side. In so low a symmetry the axes are the conductivity's principal ones, which are found anew at each doping and temperature.", "While one sign of carrier conducts, the coefficient depends on how the relaxation time changes with energy, and not on its length. The second set of values has scattering in proportion to the density of states, which in doped crystals missed measurements by more, nearly always falling short, and sometimes had the wrong sign.", "The highest power factor is sought among the dopings of 10¹⁷ to 10²¹ per cm³ that give the coefficient the carriers' own sign, and leave the Fermi level within 0.5 eV of the gap.", "Doping only moves the Fermi level in the static crystal's bands, which is crude at 10²¹ per cm³. Phonon drag and polarons are left out, and whether the crystal can be so doped or so heated isn't calculated.", "The remaining notes are on the crystal's structure and ground state.", "In a wide-gap oxide of Ti, V, Nb, Ta, Mo or W, the gap in r²SCAN is typically 0 to 15% below the measured edge of absorption, by our tests."], "caution": "The crystal's structure or ground state is in some doubt; see the notes after the results.", "structure": {"cell": {"a": 9.429, "b": 11.564, "c": 5.044, "beta": 90.94}, "sites": [["Li", "4e", 0, 0.1572, 0.25], ["Ta", "4e", 0, 0.6692, 0.25], ["Ta", "8f", 0.2406, 0.0868, 0.7463], ["O", "8f", 0.1167, 0.197, 0.6048], ["O", "8f", 0.1165, 0.3219, 0.0754], ["O", "8f", 0.1325, 0.4366, 0.5818], ["O", "8f", 0.1461, 0.0491, 0.064]], "relaxed_in": "r²SCAN", "starting_structure": "a calculated one from the Materials Project"}, "values": {"net_doping_per_cm3": [1e+18, 1e+19, 1e+20, 1e+21], "seebeck_coefficient_microvolt_per_K": {"300 K": [-595, -397, -207, -58], "600 K": [-678, -480, -284, -104], "900 K": [-722, -523, -326, -136]}, "seebeck_coefficient_with_scattering_by_density_of_states_microvolt_per_K": {"300 K": [-543, -346, -162, -27], "600 K": [-627, -429, -234, -58], "900 K": [-672, -473, -276, -87]}, "seebeck_coefficient_by_axis_microvolt_per_K": {"best conducting": {"300 K": [-595, -398, -207, -61], "600 K": [-679, -480, -284, -104], "900 K": [-721, -523, -325, -135]}, "second": {"300 K": [-594, -397, -207, -62], "600 K": [-681, -482, -287, -108], "900 K": [-724, -526, -328, -138]}, "third": {"300 K": [-595, -397, -206, -45], "600 K": [-672, -474, -277, -100], "900 K": [-719, -521, -324, -139]}}, "conductivity_over_relaxation_time_1e18_per_ohm_m_s": {"300 K": [0.021, 0.21, 2.1, 18], "600 K": [0.019, 0.19, 1.9, 16], "900 K": [0.016, 0.16, 1.6, 13]}, "conductivity_over_relaxation_time_by_axis_1e18_per_ohm_m_s": {"best conducting": {"300 K": [0.032, 0.32, 3.2, 28], "600 K": [0.029, 0.29, 2.9, 25], "900 K": [0.024, 0.24, 2.4, 20]}, "second": {"300 K": [0.018, 0.18, 1.7, 15], "600 K": [0.016, 0.16, 1.6, 14], "900 K": [0.014, 0.13, 1.3, 11]}, "third": {"300 K": [0.013, 0.13, 1.3, 11], "600 K": [0.012, 0.12, 1.2, 9.2], "900 K": [0.0096, 0.096, 0.94, 7.8]}}, "fermi_level_above_the_conduction_band_bottom_eV": {"300 K": [-0.11, -0.05, 0.02, 0.15], "600 K": [-0.29, -0.17, -0.04, 0.13], "900 K": [-0.48, -0.3, -0.12, 0.1]}, "conductivity_mass_in_electron_masses": {"300 K": [1.3, 1.3, 1.3, 1.6], "600 K": [1.5, 1.5, 1.5, 1.8], "900 K": [1.8, 1.8, 1.8, 2.1]}, "seebeck_mass_in_electron_masses": {"300 K": [2.2, 2.2, 2.2, 2.0], "600 K": [2.1, 2.1, 2.1, 1.9], "900 K": [1.9, 1.9, 1.9, 1.8]}, "highest_power_factor_over_relaxation_time_1e10_W_per_m_K2_s": {"300 K": 10, "600 K": 21, "900 K": 27}, "doping_at_that_power_factor_per_cm3": {"300 K": 2e+20, "600 K": 4e+20, "900 K": 6e+20}, "seebeck_coefficient_at_that_power_factor_microvolt_per_K": {"300 K": -142, "600 K": -166, "900 K": -179}, "gap_of_these_bands_eV": 4.96}, "ground_state": {"method": "r²SCAN", "program": "dft", "energy_above_hull_meV_per_atom": 0, "magnetic_order": "none"}, "notes_on_the_results": {"notes": ["The bands are r²SCAN's, corrected by a fit to HSE06's own levels at 39 k-points. Near the edges the fit misses a point that is left out of it by about 4 meV, on average.", "The bands have a gap of 4.96 eV, against a gap of 3.91 eV in r²SCAN with spin–orbit coupling.", "Within 0.3 eV of their bottom, the conduction bands have minima at a point near k = (0.06, 0.02, −0.31) (2 valleys) and at Γ (one valley, 0.23 eV higher). Here k is in the reciprocal axes of the conventional cell. Valleys with a barrier of under 15 meV between them count as one.", "The remaining notes are on the crystal's structure and ground state.", "Learned potentials relaxed some other structures of this formula and put them higher, and DFT didn't calculate them, so one may still be lower."]}, "run_times": {"this_property": ["r²SCAN+SOC single point with band energies, 6 runs (24 atoms, 36 k-points): from 40 s (bands at 5 k-points) to 2.6 min (bands at 70 k-points) on 16 vCPUs, summing to 9.4 min.", "Gaussian-process model of a hybrid's correction to the bands, 3 runs: 2 s each on 4 vCPUs, summing to 6 s.", "HSE06+SOC single point with band energies, 3 runs (24 atoms, 16 k-points, light settings): from 10 min (bands at 9 k-points) to 14 min (bands at 12 k-points) on 32 vCPUs (AMD EPYC), summing to 35 min.", "BoltzTraP2, band interpolation and Boltzmann transport (24 atoms, 20 bands, 161 irreducible k-points): 6 s on 4 vCPUs (AMD EPYC).", "BoltzTraP2, band interpolation and search for valleys (24 atoms, 20 bands, 161 irreducible k-points): 3 s on 4 vCPUs (AMD EPYC).", "Together these used 21 vCPU-hours."]}}